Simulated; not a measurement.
{"formula": "InAs", "space_group": "F-43m", "property": "sound speeds, the Debye temperature, and rough estimates of the thermal conductivity", "method": {"name": "Christoffel's equation for sound, starting from the crystal as relaxed in PBEsol", "program": "dft", "run_in": "PBEsol", "by_quantity": ["Debye temperature, longitudinal speed of sound, transverse speed of sound: PBEsol, from the elastic constants"], "in_general": "The elastic constants, from strained cells in the ground state's own method, give the speeds and the Debye temperature. Cahill's model gives the conductivity of a glass, and Slack's formula a rough one for the crystal, with no scattering calculated and the anharmonicity guessed from Poisson's ratio. In our test on 51 measured crystals, with r²SCAN's elastic constants, Slack's was typically off by a factor of 2.6, either way. The ground state's own program gives the stresses. Our own scripts fit the elastic constants to them, and apply the published formulas."}, "values": {"longitudinal_sound_speed_of_a_polycrystal_in_km/s": 4.04, "shear_sound_speed_of_a_polycrystal_in_km/s": 2.18, "Debye_mean_of_the_sound_speeds_in_km/s": 2.41, "highest_sound_speed_in_any_direction_in_km/s": 4.3, "lowest_sound_speed_in_any_direction_in_km/s": 1.75, "acoustic_impedance_of_a_polycrystal_in_MRayl": 22.6, "Debye_temperature_from_the_elastic_constants_in_K": 236, "least_lattice_thermal_conductivity_at_300_K_by_Cahill's_model_in_W/(m_K)": 0.48, "lattice_thermal_conductivity_at_300_K_by_Slack's_formula_in_W/(m_K)": null}, "structure": {"cell": {"a": 6.087}, "sites": [["In", "4a", 0, 0, 0], ["As", "4c", 0.25, 0.25, 0.25]], "relaxed_in": "PBEsol", "starting_structure": "a measured one from the Crystallography Open Database"}, "notes_on_the_results": {"notes": ["Sound, from the elastic constants by the DFT code's PBEsol: in a polycrystal 4.04 km/s lengthwise and 2.18 in shear, from a bulk modulus of 55.6 GPa, a shear modulus of 26.6 GPa and a density of 5.59 g/cm³. Its acoustic impedance is 22.6 MRayl.", "The three waves' speeds in km/s are 3.75, 2.52 and 2.52 along a. Over all directions they range from 1.75 to 4.30.", "Debye temperature: 236 K, from a mean speed of 2.41 km/s, which is over the single crystal's directions and weights the slowest waves most.", "Cahill's model gives 0.48 W/(m K) at 300 K for the conductivity that its lattice would have as a glass, which is roughly the least that it could have.", "In PBEsol it is a metal, whose electrons carry and scatter heat, so Slack's estimate is left out."]}, "run_times": {"this_calculation": ["PBEsol relaxation in a fixed cell for the elastic constants, 2 runs (2 atoms, 19×19×19 k-mesh, 3 steps): 17 to 73 s each on 16 vCPUs (Intel Xeon)."]}}